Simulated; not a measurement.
{"formula": "Sc3MnNi2", "space_group": "P4/mmm", "property": "magnetic moments under pressure", "method": {"name": "r²SCAN, from cells of slightly less and more volume with the shape and atoms relaxed, at 0 K", "program": "dft", "known_error": "In our tests of r²SCAN on three strongly magnetic metals, the net moment's fall with pressure was within 12% of the measured one in two of them, but three times too small in YFe₂, and in 29 crystals whose d ln m/d ln V was 1 or more, another meta-GGA found no magnetic order in half, and typically differed by a factor of two in the rest."}, "notes": ["The remaining notes are on the crystal's structure and ground state.", "r²SCAN can give a metal moments that are too large, or that the real one lacks, and can choose the wrong order."], "caution": "The crystal's structure or ground state is in some doubt; see the notes after the results.", "structure": {"cell": {"a": 3.198, "c": 9.871}, "sites": [["Sc", "1a", 0, 0, 0], ["Sc", "2g", 0, 0, 0.3111], ["Mn", "1d", 0.5, 0.5, 0.5], ["Ni", "2h", 0.5, 0.5, 0.1565]], "relaxed_in": "r²SCAN", "starting_structure": "a calculated one from the Alexandria database"}, "values": {"log_moment_slope_with_log_volume": 0.89, "hydrostatic_bulk_modulus_GPa": 87.9}, "ground_state": {"method": "r²SCAN", "program": "dft", "energy_above_hull_meV_per_atom": 36, "magnetic_order": "antiferromagnetic"}, "notes_on_the_results": {"notes": ["With 2% less and more volume (steps of 0.02 in ln V), and the shape and atoms relaxed, in the same magnetic order, the pressure changes by +1.83 and −1.68 GPa, which is a bulk modulus of 87.9 GPa. Each 1% of volume changes a by 0.28% and c by 0.45%.", "The integral of the spin density's size, which is 0.88 μB per atom, changes by −1.79% when squeezed and by +1.78% when stretched, so d ln m/d ln V is 0.89.", "The remaining notes are on the crystal's structure and ground state.", "In its magnetic order, a distortion strains the crystal by up to 0.9%, which is averaged out in the structure that is given."]}, "run_times": {"this_property": ["r²SCAN relaxation in a fixed cell, 6 runs (12 atoms, 432 k-points, spin-polarised): from 35 s (1 step) to 79 s (3 steps) on 16 vCPUs (Intel Xeon), summing to 5.7 min."]}}